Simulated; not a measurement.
{"formula": "Li2MnPuSe4", "space_group": "P2/m", "property": "magnetic ground state among collinear orders", "method": {"name": "r²SCAN", "program": "dft", "known_error": "On compounds of Ce, Yb and the actinides in our tests, it told rightly whether a magnet has a net moment or is an antiferromagnet in 29 of 41, and gave moments to 30 of 43 that have no magnetic order."}, "notes": ["The moments are spins alone, and a site's is that within a sphere whose radius is about 0.4 of its atom's shortest bond.", "A label such as Se1 counts that element's sites, in the structure's order.", "The values with spin–orbit coupling rest on a further run, with no atom moved and the spins started along c. All the others leave it out. A small change in an actinide's spin doesn't show that the coupling matters little.", "The polarisation is averaged over about 0.1 eV.", "A partly filled 5f shell has several states in r²SCAN, and a calculation can end in one that is up to 0.1 eV per atom above the lowest, with another gap and another ranking of the magnetic orders.", "The moments on plutonium are the spins alone, without the orbital moment, which opposes the spin and is usually as large or larger. The real moments on plutonium, and their order, may be quite different, or they may vanish. With five 5f electrons plutonium's real moment is about 1 μB at most, and with six it is zero, so a larger spin here doesn't mean a larger real moment.", "Without a U, r²SCAN can turn an insulating sulfide or selenide with moments into a metal, as r²SCAN did GaV₄S₈ in our tests, though most such metals had no gap in HSE06 either.", "r²SCAN can give a metal moments that are too large, or that the real one lacks, and can choose the wrong order."], "caution": "Some of these results are doubtful; see the notes after them.", "values": {"magnetic_order": "ferromagnetic", "kind_of_order_is_decided_in_this_method": true, "net_moment_μB_per_formula_unit": 9.0, "magnetisation_T": 0.6, "site_moments_μB": {"Mn": 4.36, "Pu": 4.37, "Se1": -0.06, "Se2": -0.07}, "spin_polarisation_at_fermi_level_percent": 100, "whole_band_gap_of_the_insulating_spin_eV": 2.36, "with_spin_orbit": {"sizes_of_spin_moments_μB": {"Mn": 4.38, "Pu": 4.12}, "net_spin_moment_μB_per_formula_unit": 8.86}, "without_it_on_the_same_k_points": {"sizes_of_spin_moments_μB": {"Mn": 4.36, "Pu": 4.38}, "net_spin_moment_μB_per_formula_unit": 9.0}, "list_of_orders": [{"order": "parallel spins", "energy_meV_per_magnetic_atom": 0}, {"order": "spins opposed in none of the Mn–Pu pairs at 3.93 Å, none of the Mn–Mn pairs at 6.76 Å and all at 6.80 Å", "energy_meV_per_magnetic_atom": 3.9}, {"order": "spins opposed in 1/4 of the Mn–Pu pairs at 3.93 Å, half of the Mn–Mn pairs at 6.76 Å and none at 6.80 Å", "energy_meV_per_magnetic_atom": 10.3}, {"order": "Mn opposed to Pu (spins opposed in all of the Mn–Pu pairs at 3.93 Å, none of the Mn–Mn pairs at 6.76 Å and none at 6.80 Å)", "energy_meV_per_magnetic_atom": 36}]}, "structure": {"cell": {"a": 6.757, "b": 4.012, "c": 6.798, "beta": 109.1}, "sites": [["Li", "1a", 0, 0, 0], ["Li", "1e", 0.5, 0.5, 0], ["Mn", "1f", 0, 0.5, 0.5], ["Pu", "1g", 0.5, 0, 0.5], ["Se", "2m", 0.2346, 0, 0.7406], ["Se", "2n", 0.2416, 0.5, 0.2475]], "relaxed_in": "r²SCAN", "starting_structure": "a calculated one from the Alexandria database"}, "ground_state": {"method": "r²SCAN", "program": "dft", "energy_above_hull_meV_per_atom": 21}, "notes_on_the_results": {"notes": ["By their coarse meshes of k-points, the list's energies can be several meV off.", "This is the lowest state found from 11 collinear starts. The list's distances and energies, per Mn or Pu atom, are from rougher runs with fewer k-points, on the structure relaxed from parallel spins. With the two compared states relaxed and with the full k-points, the best other state lies 4.3 meV per Mn or Pu atom higher. The list leaves out further states, from +13.2 up.", "It is a half-metal, with its gap in the minority spin. r²SCAN puts the filled 5f levels of plutonium too high and the empty ones too low, which can close a gap, and then makes its magnetic order and spin polarisation unreliable.", "Spin–orbit coupling takes the ground state's density of states at the Fermi level from 0.37 to 0.48 per eV per atom."]}}